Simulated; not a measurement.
{"formula": "Co8Au", "space_group": "I4/mmm", "property": "plasma frequency and Fermi velocity", "method": {"name": "r²SCAN", "program": "The DFT code and BoltzTraP2 26.3.1", "known_error": "In our tests on 28 metals, its plasma frequencies missed the measured ones by 13% in the median and were mostly too high, most of all in the magnets Fe and FeSn, at 1.7 and 2.6 times the measured."}, "notes": ["BoltzTraP2 interpolated the bands from 1170 irreducible k-points. The sums over the Fermi surface are at 300 K, without spin–orbit coupling. The plasma frequency is Drude's, unscreened. All electrons are taken to have one mean free path λ, which isn't calculated. Correlations that make electrons heavier are left out.", "These are the figures of the magnetic order that is given, and can change much with that order.", "The remaining notes are on the crystal's structure and ground state.", "r²SCAN puts the magnetic metals Cr, Fe and Co too low in energy beside many of their compounds, so one that has been made can seem unstable, most of all where that element is among its competing phases.", "r²SCAN can give a metal moments that are too large, or that the real one lacks, and can choose the wrong order."], "values": {"plasma_frequency_eV": 6.38, "rms_fermi_velocity_1e5_m_per_s": 5.36, "resistivity_times_mean_free_path_1e-16_ohm_m2": 8.58, "lowest_plasma_frequency_eV": 6.12, "highest_plasma_frequency_eV": 6.51, "resistivity_times_mean_free_path_along_best_axis_1e-16_ohm_m2": 7.32, "resistivity_times_mean_free_path_along_worst_axis_1e-16_ohm_m2": 9.4, "spin_polarisation_of_current_percent": 60}, "structure": {"cell": {"a": 7.639, "c": 3.572}, "sites": [["Co", "8h", 0.3229, 0.3229, 0], ["Co", "8i", 0.3415, 0, 0], ["Au", "2a", 0, 0, 0]], "relaxed_in": "r²SCAN", "starting_structure": "a calculated one from the Alexandria database"}, "ground_state": {"method": "r²SCAN", "program": "dft", "energy_above_hull_meV_per_atom": 91, "magnetic_order": "ferromagnetic"}, "notes_on_the_results": {"notes": ["The plasma frequency is 6.51 eV in the ab plane and 6.12 along c, with a root mean square of 6.38.", "The resistivity times λ is 9.40 × 10⁻¹⁶ Ω m² in the ab plane and 7.32 along c, with a harmonic mean of 8.58.", "The mean plasma frequency is 5.71 eV for the majority spin and 2.86 eV for the minority spin, which add in squares. In these sums the two spins have 0.13 and 0.50 states per eV and atom, with root-mean-square velocities of 10.6 and 2.69 × 10⁵ m/s. With one relaxation time, the current's spin polarisation is 60%, in favour of the majority spin."]}, "run_times": {"this_property": ["r²SCAN single point with band energies, 10 runs (9 atoms, 1,029 k-points, spin-polarised): from 12 s (bands at 228 k-points) to 34 s (bands at 390 k-points) on 16 vCPUs, summing to 3.7 min.", "BoltzTraP2, band interpolation and Boltzmann transport, 4 runs (9 atoms): from 36 s (19 bands, 210 irreducible k-points) to 53 s (20 bands, 1,170 irreducible k-points) on 4 vCPUs (Intel Xeon), summing to 2.9 min.", "Together these used 70 vCPU-minutes."]}}